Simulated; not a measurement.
{"series": "Core levels after adsorption of compounds of Al on bare α-quartz SiO₂(0001), closed by siloxane bridges", "what_changes": "the ligands", "about": "These values are gathered from the members' own records, and the series may have further members that aren't given here. A pair of members is compared in the methods that have both. The methods disagree on it if two put it in opposite orders, each by more than any stated margin, and it's otherwise too close to tell if one is within that margin. Signs are counted likewise. A percentage is null where the mean size is within the margin. Agreement between methods doesn't show that they're right.", "quantities": [{"quantity": "Al 2p3/2 binding energy from the clean face's vacuum level, in eV", "methods_and_checks": ["Plane-wave PAW DFT in VASP 6.6.1, as the difference of total energies with and without a core hole, corrected on a surface for the hole's periodic images. Each functional takes the same structure, which r²SCAN+rVV10 in our DFT code relaxed, mostly from a learned potential's proposal. Each element's binding energies are tied to one measured line, so the functionals' agreement on their size shows little, and it's their changes between members that test them. The runs have a frozen core, and on our test molecules r²SCAN's 2p shifts of Al, Si, P and S were on average 6 to 7% larger than all-electron PySCF's, by up to 0.6 eV, and some metals' were off by as large a share or more. A small shift whose initial- and final-state parts nearly cancel can be off by a larger one. A member with unlike atoms of an element gives the sort that its note names. Unless the quantity names an element, that atom can be of another element from one member to the next, as the one that binds comes first. Outside metals each face has its own zero, its vacuum level, so a change of binding energy between faces includes that of their potentials, and spectra wouldn't show it as it stands. Members can differ in their site and coverage, and their own records have the known errors."], "members": [{"member": "AlCl3", "note": "2p3/2 of Al in AlCl3, bonded to 3 Cl, and to O of the surface; its sort is unchecked against measurements", "r²SCAN": 80.83, "HSE06": 80.8, "PBEsol": 80.55}, {"member": "AlMe2Cl", "note": "2p3/2 of Al in AlMe2Cl, bonded to 2 C and Cl, and to O of the surface; its sort is unchecked against measurements", "r²SCAN": 79.03, "HSE06": 79.0, "PBEsol": 78.89}, {"member": "AlMe2(OiPr)", "note": "2p3/2 of Al in AlMe2(OiPr), bonded to O and 2 C, and to O of the surface; its sort is unchecked against measurements", "r²SCAN": 79.37, "HSE06": 79.34, "PBEsol": 79.24}], "agreement": {"margin": 0.1, "all methods": {"on_each_member's_sign": {"agree": 3, "disagree": 0}, "on_each_pair's_order": {"agree": 3, "disagree": 0}}, "HSE06 against r²SCAN": {"on_each_member's_sign": {"agree": 3, "disagree": 0}, "on_each_pair's_order": {"agree": 3, "disagree": 0}, "mean_difference": -0.03, "mean_absolute_difference_as_percent_of_the_mean_size": 0.0, "mean_absolute_difference_in_changes_between_members_as_percent_of_their_mean_size": 0.0}, "PBEsol against r²SCAN": {"on_each_member's_sign": {"agree": 3, "disagree": 0}, "on_each_pair's_order": {"agree": 3, "disagree": 0}, "mean_difference": -0.183, "mean_absolute_difference_as_percent_of_the_mean_size": 0.2, "mean_absolute_difference_in_changes_between_members_as_percent_of_their_mean_size": 8.3}}}, {"quantity": "shift of the named atom's line from the free molecule's, in eV", "methods_and_checks": ["Plane-wave PAW DFT in VASP 6.6.1, as the difference of total energies with and without a core hole, corrected on a surface for the hole's periodic images. Each functional takes the same structure, which r²SCAN+rVV10 in our DFT code relaxed, mostly from a learned potential's proposal. Each element's binding energies are tied to one measured line, so the functionals' agreement on their size shows little, and it's their changes between members that test them. The runs have a frozen core, and on our test molecules r²SCAN's 2p shifts of Al, Si, P and S were on average 6 to 7% larger than all-electron PySCF's, by up to 0.6 eV, and some metals' were off by as large a share or more. A small shift whose initial- and final-state parts nearly cancel can be off by a larger one. A member with unlike atoms of an element gives the sort that its note names. Unless the quantity names an element, that atom can be of another element from one member to the next, as the one that binds comes first. Outside metals each face has its own zero, its vacuum level, so a change of binding energy between faces includes that of their potentials, and spectra wouldn't show it as it stands. Members can differ in their site and coverage, and their own records have the known errors."], "members": [{"member": "AlCl3", "note": "2p3/2 of Al in AlCl3, bonded to 3 Cl, and to O of the surface; counted from free AlCl3's Al bonded to 3 Cl; its sort is unchecked against measurements", "r²SCAN": -1.81, "HSE06": -1.84, "PBEsol": -1.85}, {"member": "AlMe2Cl", "note": "2p3/2 of Al in AlMe2Cl, bonded to 2 C and Cl, and to O of the surface; counted from free AlMe2Cl's Al bonded to 2 C and Cl; its sort is unchecked against measurements", "r²SCAN": -1.42, "HSE06": -1.44, "PBEsol": -1.48}, {"member": "AlMe2(OiPr)", "note": "2p3/2 of Al in AlMe2(OiPr), bonded to O and 2 C, and to O of the surface; counted from free AlMe2(OiPr)'s Al bonded to O and 2 C; its sort is unchecked against measurements", "r²SCAN": -0.07, "HSE06": -0.09, "PBEsol": -0.14}], "agreement": {"margin": 0.1, "all methods": {"on_each_member's_sign": {"agree": 2, "disagree": 0, "too_close_to_tell": 1}, "on_each_pair's_order": {"agree": 3, "disagree": 0}}, "HSE06 against r²SCAN": {"on_each_member's_sign": {"agree": 2, "disagree": 0, "too_close_to_tell": 1}, "on_each_pair's_order": {"agree": 3, "disagree": 0}, "mean_difference": -0.0233, "mean_absolute_difference_as_percent_of_the_mean_size": 2.1, "mean_absolute_difference_in_changes_between_members_as_percent_of_their_mean_size": 0.6}, "PBEsol against r²SCAN": {"on_each_member's_sign": {"agree": 2, "disagree": 0, "too_close_to_tell": 1}, "on_each_pair's_order": {"agree": 3, "disagree": 0}, "mean_difference": -0.0567, "mean_absolute_difference_as_percent_of_the_mean_size": 5.2, "mean_absolute_difference_in_changes_between_members_as_percent_of_their_mean_size": 1.7}}}, {"quantity": "Cl 2p3/2 binding energy from the clean face's vacuum level, in eV", "methods_and_checks": ["Plane-wave PAW DFT in VASP 6.6.1, as the difference of total energies with and without a core hole, corrected on a surface for the hole's periodic images. Each functional takes the same structure, which r²SCAN+rVV10 in our DFT code relaxed, mostly from a learned potential's proposal. Each element's binding energies are tied to one measured line, so the functionals' agreement on their size shows little, and it's their changes between members that test them. The runs have a frozen core, and on our test molecules r²SCAN's 2p shifts of Al, Si, P and S were on average 6 to 7% larger than all-electron PySCF's, by up to 0.6 eV, and some metals' were off by as large a share or more. A small shift whose initial- and final-state parts nearly cancel can be off by a larger one. A member with unlike atoms of an element gives the sort that its note names. Unless the quantity names an element, that atom can be of another element from one member to the next, as the one that binds comes first. Outside metals each face has its own zero, its vacuum level, so a change of binding energy between faces includes that of their potentials, and spectra wouldn't show it as it stands. Members can differ in their site and coverage, and their own records have the known errors."], "members": [{"member": "AlCl3", "note": "2p3/2 of Cl in AlCl3, bonded to Al; its sort is unchecked against measurements", "r²SCAN": 204.5, "HSE06": 204.5, "PBEsol": 204.51}, {"member": "AlMe2Cl", "note": "2p3/2 of Cl in AlMe2Cl, bonded to Al; its sort is unchecked against measurements", "r²SCAN": 204.01, "HSE06": 203.98, "PBEsol": 204.01}], "agreement": {"margin": 0.1, "all methods": {"on_each_member's_sign": {"agree": 2, "disagree": 0}, "on_each_pair's_order": {"agree": 1, "disagree": 0}}, "HSE06 against r²SCAN": {"on_each_member's_sign": {"agree": 2, "disagree": 0}, "on_each_pair's_order": {"agree": 1, "disagree": 0}, "mean_difference": -0.015, "mean_absolute_difference_as_percent_of_the_mean_size": 0.0, "mean_absolute_difference_in_changes_between_members_as_percent_of_their_mean_size": 6.1}, "PBEsol against r²SCAN": {"on_each_member's_sign": {"agree": 2, "disagree": 0}, "on_each_pair's_order": {"agree": 1, "disagree": 0}, "mean_difference": 0.005, "mean_absolute_difference_as_percent_of_the_mean_size": 0.0, "mean_absolute_difference_in_changes_between_members_as_percent_of_their_mean_size": 2.0}}}, {"quantity": "shift from the substrate's own line, of a surface atom that the species has changed, in eV", "methods_and_checks": ["Plane-wave PAW DFT in VASP 6.6.1, as the difference of total energies with and without a core hole, corrected on a surface for the hole's periodic images. Each functional takes the same structure, which r²SCAN+rVV10 in our DFT code relaxed, mostly from a learned potential's proposal. Each element's binding energies are tied to one measured line, so the functionals' agreement on their size shows little, and it's their changes between members that test them. The runs have a frozen core, and on our test molecules r²SCAN's 2p shifts of Al, Si, P and S were on average 6 to 7% larger than all-electron PySCF's, by up to 0.6 eV, and some metals' were off by as large a share or more. A small shift whose initial- and final-state parts nearly cancel can be off by a larger one. A member with unlike atoms of an element gives the sort that its note names. Unless the quantity names an element, that atom can be of another element from one member to the next, as the one that binds comes first. Outside metals each face has its own zero, its vacuum level, so a change of binding energy between faces includes that of their potentials, and spectra wouldn't show it as it stands. Members can differ in their site and coverage, and their own records have the known errors."], "members": [{"member": "AlCl3", "note": "1s of surface O bonded to 2 Si, and to Al of the species; its sort is unchecked against measurements", "r²SCAN": 1.25, "HSE06": 1.25, "PBEsol": 1.18}, {"member": "AlMe2Cl", "note": "1s of surface O bonded to 2 Si, and to Al of the species; its sort is unchecked against measurements", "r²SCAN": 0.76, "HSE06": 0.76, "PBEsol": 0.71}, {"member": "AlMe2(OiPr)", "note": "2p3/2 of surface Si bonded to 4 O, and to O of the species; its sort is unchecked against measurements", "r²SCAN": 0.1, "HSE06": 0.1, "PBEsol": 0.07}], "agreement": {"margin": 0.1, "all methods": {"on_each_member's_sign": {"agree": 2, "disagree": 0, "too_close_to_tell": 1}, "on_each_pair's_order": {"agree": 3, "disagree": 0}}, "HSE06 against r²SCAN": {"on_each_member's_sign": {"agree": 2, "disagree": 0, "too_close_to_tell": 1}, "on_each_pair's_order": {"agree": 3, "disagree": 0}, "mean_difference": 0.0, "mean_absolute_difference_as_percent_of_the_mean_size": 0.0, "mean_absolute_difference_in_changes_between_members_as_percent_of_their_mean_size": 0.0}, "PBEsol against r²SCAN": {"on_each_member's_sign": {"agree": 2, "disagree": 0, "too_close_to_tell": 1}, "on_each_pair's_order": {"agree": 3, "disagree": 0}, "mean_difference": -0.05, "mean_absolute_difference_as_percent_of_the_mean_size": 7.1, "mean_absolute_difference_in_changes_between_members_as_percent_of_their_mean_size": 3.5}}}, {"quantity": "C 1s binding energy from the clean face's vacuum level, in eV", "methods_and_checks": ["Plane-wave PAW DFT in VASP 6.6.1, as the difference of total energies with and without a core hole, corrected on a surface for the hole's periodic images. Each functional takes the same structure, which r²SCAN+rVV10 in our DFT code relaxed, mostly from a learned potential's proposal. Each element's binding energies are tied to one measured line, so the functionals' agreement on their size shows little, and it's their changes between members that test them. The runs have a frozen core, and on our test molecules r²SCAN's 2p shifts of Al, Si, P and S were on average 6 to 7% larger than all-electron PySCF's, by up to 0.6 eV, and some metals' were off by as large a share or more. A small shift whose initial- and final-state parts nearly cancel can be off by a larger one. A member with unlike atoms of an element gives the sort that its note names. Unless the quantity names an element, that atom can be of another element from one member to the next, as the one that binds comes first. Outside metals each face has its own zero, its vacuum level, so a change of binding energy between faces includes that of their potentials, and spectra wouldn't show it as it stands. Members can differ in their site and coverage, and their own records have the known errors."], "members": [{"member": "AlMe2Cl", "note": "1s of C in AlMe2Cl, bonded to 3 H and Al; its sort is unchecked against measurements", "r²SCAN": 288.47, "HSE06": 288.51, "PBEsol": 288.54}, {"member": "AlMe2(OiPr)", "note": "1s of C in AlMe2(OiPr), bonded to H, O and 2 C; its sort is unchecked against measurements", "r²SCAN": 292.25, "HSE06": 292.32, "PBEsol": 292.24}], "agreement": {"margin": 0.1, "all methods": {"on_each_member's_sign": {"agree": 2, "disagree": 0}, "on_each_pair's_order": {"agree": 1, "disagree": 0}}, "HSE06 against r²SCAN": {"on_each_member's_sign": {"agree": 2, "disagree": 0}, "on_each_pair's_order": {"agree": 1, "disagree": 0}, "mean_difference": 0.055, "mean_absolute_difference_as_percent_of_the_mean_size": 0.0, "mean_absolute_difference_in_changes_between_members_as_percent_of_their_mean_size": 0.8}, "PBEsol against r²SCAN": {"on_each_member's_sign": {"agree": 2, "disagree": 0}, "on_each_pair's_order": {"agree": 1, "disagree": 0}, "mean_difference": 0.03, "mean_absolute_difference_as_percent_of_the_mean_size": 0.0, "mean_absolute_difference_in_changes_between_members_as_percent_of_their_mean_size": 2.1}}}]}